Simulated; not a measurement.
{"material": "amorphous SiO₂/largely crystalline HfO₂ with an oxide layer of 50% In and 50% Nd", "family": "dipole layers between amorphous silica and largely crystalline hafnia", "design": {"dopant": "Nd", "codopant": "In", "share": 50}, "added_cations_1e14_per_cm2": {"In": 3.63, "Nd": 3.63}, "method": "Learned potentials made this structure. NEP89 quenched the two films, and PET-MAD relaxed them, and then, with every mass set to 25 u, melted the middle of the stack at 5000 K, held it at 3200 K for 4.5 ps, cooled it to 1400 K in 9 ps and then to 100 K, and relaxed it. r²SCAN in our DFT code at 500 eV (PAW, Γ point, dipole correction) then relaxed it for up to 12 steps, towards 0.12 eV/Å. Atoms tagged 0 stayed where the potentials put them, and those tagged 2 moved as one body. The undoped stacks' and crystalline oxides' values were calculated beforehand in our DFT code, with the same PAW files. A threshold shift is the vacuum step of a blank, which is the same stack with a layer of HfO₂, less this stack's. The learned potential is poor for open 4f shells, so it melted La in place of Nd, and only the DFT relaxation tells the two apart. There Nd is trivalent, with its 4f electrons held in the core, so their levels are left out of the gap.", "check_against_measurements": "This method missed its check: for six elements, differences between mean shifts were 0.32 V off, where 0.25 was allowed and predicting no change gives 0.44. That supports a large change's direction, and not its size. The other quantities are unchecked. No measured shift was compared for In. No measured shift was compared for Nd.", "limits": "There is no silicon channel, gate metal or fixed charge, and the layer was put at the interface by hand. The potentials have no explicit long-range electrostatics. PET-MAD's energies favour large dipoles more than r²SCAN's do, so it probably exaggerates differences between layers. The slab's free faces can set its gap. The melt's height is fixed by an assumed volume for each oxide, which the added thickness mostly repeats.", "note": "This is one small glass. Its step scatters from glass to glass by 0.6 to 1.2 V, depending on the layer, so only the mean of many is a prediction. A state's shares are as our DFT code divides it among the atoms, and another division would give other shares.", "caution": "Some of these results are doubtful; see the notes after them.", "zero_of_the_shifts": "The blank only adds HfO₂ to HfO₂, which should shift nothing, yet its vacuum step lies 0.26 ± 0.05 V from that of the stack with no layer, for an unknown cause. So the zero of these shifts is unsure by about that much, and those from the blank were mostly more negative than the measured ones.", "threshold_shift_of_all_cells_V": {"mean": -0.443, "standard_error": 0.072, "cells": 127, "mean_from_the_stack_with_no_layer": -0.181}, "r2SCAN": {"vacuum_step_hafnia_less_silica_eV": -0.801, "slab_gap_eV": 3.303, "highest_filled_state_shares": {"O": 0.96, "Si": 0.0, "Hf": 0.04, "In": 0.0, "Nd": 0.0}, "lowest_empty_state_shares": {"O": 0.56, "Si": 0.01, "Hf": 0.13, "In": 0.27, "Nd": 0.03}, "threshold_shift_V": -0.565, "largest_force_left_eV_per_angstrom": 0.668, "dopants": {"In": {"effective_coordination_number": 4.76, "oxygen_bond_angstrom": 2.145, "share_of_its_oxygens_on_Si": 0.18, "share_of_its_oxygens_on_Hf": 0.82}, "Nd": {"effective_coordination_number": 6.61, "oxygen_bond_angstrom": 2.456, "share_of_its_oxygens_on_Si": 0.38, "share_of_its_oxygens_on_Hf": 0.62}}, "Si_O_Si_bridges": 44, "oxygens_on_one_Si": 9, "O_O_bonds": 0}, "structure_from_the_learned_potentials": {"cell_angstrom": [10.5, 10.5, 29.0], "elements": "O O O O O Si Si O Si Si Si Si O O O O O O Si O O O Si O Si Si O Si Si O O O O O O Si O O O O Si O O O O Si Si Si O O O Si Si Si O O O O O O O Si O O O Si O O Si Si O O Hf O O O Hf Hf O O O O Hf O O Hf O O Hf O Hf O O O Hf O O O O O Hf Hf O O O O O O O Hf O O O O O O O Hf Hf Hf Hf O O O O O Hf O O Hf Hf O O Hf Hf O O Hf Hf O Hf Hf O O In O O In O O In O O O O In O O Nd Nd Nd O O Nd", "tags": "00011101110100101100001110110011101000110001010010101100001001111000111112211211212111211122221112222112222221121112112221112222221211211211122111111111111111111111", "positions_angstrom": [[0.65, 7.372, 8.532], [7.923, 1.244, 8.761], [8.606, 9.774, 5.748], [1.845, 6.527, 18.274], [2.295, 1.116, 11.261], [8.39, 7.514, 11.467], [7.054, 9.508, 6.191], [4.067, 1.01, 15.306], [8.029, 2.938, 9.135], [7.277, 2.43, 13.175], [3.577, 5.791, 7.123], [3.487, 4.195, 14.166], [9.646, 9.429, 8.056], [1.666, 3.479, 5.196], [9.081, 8.112, 10.157], [0.365, 2.667, 7.294], [10.266, 1.021, 10.924], [5.021, 5.704, 9.979], [6.63, 6.561, 6.926], [2.725, 1.775, 6.818], [2.504, 6.864, 6.524], [7.392, 6.573, 8.371], [3.13, 2.551, 11.503], [1.529, 9.617, 16.162], [10.406, 7.384, 13.466], [6.426, 0.661, 8.498], [5.735, 0.303, 9.913], [9.916, 2.523, 11.471], [10.016, 9.482, 6.488], [9.395, 3.806, 5.423], [9.227, 3.184, 10.168], [0.665, 3.267, 12.092], [4.751, 10.15, 12.384], [0.58, 0.2, 6.304], [6.854, 1.202, 12.206], [1.262, 1.297, 7.307], [8.175, 3.65, 7.736], [7.003, 2.709, 5.497], [6.906, 4.038, 9.73], [3.016, 3.726, 10.413], [0.353, 3.848, 6.147], [1.536, 0.612, 8.736], [5.041, 6.431, 7.215], [4.66, 2.112, 11.322], [3.737, 4.37, 6.377], [6.649, 5.665, 9.702], [5.783, 1.675, 5.806], [3.136, 2.977, 5.812], [8.877, 2.51, 12.776], [4.432, 2.27, 5.079], [3.108, 3.079, 13.049], [7.929, 3.869, 6.15], [3.441, 5.247, 10.045], [1.133, 0.419, 10.302], [6.676, 9.743, 7.763], [6.801, 7.912, 6.021], [5.627, 1.62, 7.441], [6.175, 0.134, 5.364], [7.731, 8.629, 12.46], [0.434, 5.36, 6.764], [0.163, 8.031, 6.071], [10.331, 8.561, 9.265], [0.886, 9.314, 10.279], [9.415, 7.526, 14.783], [7.205, 6.493, 10.999], [0.928, 6.899, 6.977], [2.892, 5.455, 8.554], [7.207, 5.324, 6.039], [5.47, 0.741, 11.464], [2.6, 6.6, 12.664], [2.635, 6.164, 11.111], [3.086, 8.1, 12.8], [8.578, 1.101, 19.517], [1.622, 0.109, 21.908], [10.366, 8.214, 23.918], [6.555, 1.241, 20.195], [3.846, 5.75, 18.692], [3.369, 1.526, 22.392], [9.743, 0.648, 14.883], [7.806, 9.575, 19.57], [6.87, 0.156, 23.863], [8.09, 7.747, 17.362], [10.367, 6.774, 22.395], [6.98, 2.112, 14.784], [4.963, 2.126, 17.431], [0.743, 4.757, 17.682], [5.118, 7.889, 22.104], [3.417, 6.845, 20.294], [1.68, 0.487, 19.664], [4.267, 8.646, 15.255], [5.118, 9.362, 23.493], [8.629, 5.36, 21.909], [3.368, 0.156, 23.864], [8.615, 7.886, 22.107], [0.294, 0.798, 16.541], [5.424, 9.893, 17.494], [0.412, 9.345, 19.273], [6.864, 8.215, 23.921], [5.118, 2.64, 22.101], [6.87, 5.405, 23.864], [5.119, 4.112, 23.492], [8.743, 7.903, 19.297], [2.988, 9.32, 19.206], [10.371, 5.405, 23.868], [3.369, 5.407, 23.866], [3.369, 8.216, 23.919], [8.63, 0.109, 21.909], [1.621, 5.359, 21.909], [10.371, 0.154, 23.866], [8.837, 6.146, 16.22], [6.845, 9.692, 15.084], [8.619, 2.637, 22.106], [0.257, 5.597, 16.04], [10.321, 7.006, 20.29], [1.194, 6.368, 13.469], [1.618, 7.887, 22.108], [10.46, 1.453, 20.227], [5.828, 0.862, 16.018], [3.367, 6.776, 22.393], [6.866, 6.776, 22.395], [1.619, 9.362, 23.494], [9.165, 0.692, 17.722], [2.792, 4.102, 17.978], [6.558, 6.58, 14.945], [5.123, 0.113, 21.908], [10.37, 2.965, 23.916], [8.619, 9.36, 23.494], [6.867, 2.966, 23.917], [1.621, 2.637, 22.104], [1.621, 4.111, 23.493], [6.593, 4.569, 14.963], [3.371, 2.965, 23.918], [8.598, 4.607, 14.912], [3.03, 2.5, 16.5], [6.868, 1.527, 22.393], [8.076, 3.055, 19.179], [2.064, 1.207, 17.834], [8.622, 4.111, 23.493], [1.592, 7.783, 19.796], [5.408, 4.529, 19.216], [7.486, 4.86, 18.942], [10.37, 1.524, 22.392], [5.12, 5.362, 21.907], [3.423, 1.441, 20.251], [8.749, 9.574, 14.127], [2.313, 4.153, 15.268], [0.315, 2.976, 16.957], [3.307, 9.052, 17.071], [4.636, 7.24, 17.692], [4.692, 3.817, 15.187], [6.158, 8.107, 16.438], [7.108, 5.015, 17.004], [1.644, 1.666, 15.172], [9.5, 6.689, 12.304], [0.264, 8.943, 13.245], [5.053, 2.51, 19.502], [7.241, 6.76, 19.967], [6.605, 3.892, 13.052], [5.424, 8.126, 13.284], [5.458, 9.464, 19.87], [2.409, 10.141, 13.96], [3.721, 5.643, 13.444], [9.386, 5.562, 18.25], [0.163, 3.524, 14.406]]}, "structure_after_r2SCAN": {"cell_angstrom": [10.5, 10.5, 29.0], "elements": "O O O O O Si Si O Si Si Si Si O O O O O O Si O O O Si O Si Si O Si Si O O O O O O Si O O O O Si O O O O Si Si Si O O O Si Si Si O O O O O O O Si O O O Si O O Si Si O O Hf O O O Hf Hf O O O O Hf O O Hf O O Hf O Hf O O O Hf O O O O O Hf Hf O O O O O O O Hf O O O O O O O Hf Hf Hf Hf O O O O O Hf O O Hf Hf O O Hf Hf O O Hf Hf O Hf Hf O O In O O In O O In O O O O In O O Nd Nd Nd O O Nd", "tags": "00011101110100101100001110110011101000110001010010101100001001111000111112211211212111211122221112222112222221121112112221112222221211211211122111111111111111111111", "positions_angstrom": [[0.65, 7.372, 8.532], [7.923, 1.244, 8.761], [8.606, 9.774, 5.748], [2.503, 6.228, 17.863], [2.384, 0.883, 11.27], [8.618, 7.404, 11.418], [7.054, 9.508, 6.191], [4.6, 0.718, 15.105], [8.123, 2.903, 9.123], [7.586, 2.371, 12.966], [3.577, 5.791, 7.123], [3.749, 4.178, 14.17], [9.646, 9.429, 8.056], [1.666, 3.479, 5.196], [9.05, 8.107, 10.051], [0.365, 2.667, 7.294], [10.3, 0.828, 10.815], [5.139, 5.597, 9.905], [6.63, 6.561, 6.926], [2.725, 1.775, 6.818], [2.504, 6.864, 6.524], [7.392, 6.573, 8.371], [2.982, 2.497, 11.539], [2.064, 9.362, 15.874], [10.788, 7.323, 13.285], [6.426, 0.661, 8.498], [5.654, 0.436, 9.889], [10.138, 2.369, 11.259], [10.016, 9.482, 6.488], [9.395, 3.806, 5.423], [9.447, 3.105, 10.012], [1.086, 2.897, 11.752], [5.183, 9.968, 12.399], [0.58, 0.2, 6.304], [7.032, 1.282, 11.918], [1.262, 1.297, 7.307], [8.175, 3.65, 7.736], [7.003, 2.709, 5.497], [7.08, 4.002, 9.805], [3.302, 3.463, 10.238], [0.353, 3.848, 6.147], [1.536, 0.612, 8.736], [5.041, 6.431, 7.215], [4.499, 1.879, 11.772], [3.737, 4.37, 6.377], [6.766, 5.614, 9.707], [5.783, 1.675, 5.806], [3.136, 2.977, 5.812], [9.204, 2.453, 12.597], [4.432, 2.27, 5.079], [3.02, 3.352, 12.99], [7.929, 3.869, 6.15], [3.585, 5.039, 9.957], [1.224, 0.267, 10.281], [6.676, 9.743, 7.763], [6.801, 7.912, 6.021], [5.627, 1.62, 7.441], [6.175, 0.134, 5.364], [8.053, 8.505, 12.456], [0.434, 5.36, 6.764], [0.163, 8.031, 6.071], [10.341, 8.549, 9.236], [0.972, 9.182, 10.228], [9.811, 7.37, 14.6], [7.358, 6.405, 11.035], [0.928, 6.899, 6.977], [2.892, 5.455, 8.554], [7.207, 5.324, 6.039], [5.557, 0.727, 11.489], [2.971, 6.483, 12.586], [2.818, 5.804, 11.141], [3.564, 7.95, 12.467], [9.196, 0.64, 19.238], [2.278, -0.394, 21.617], [11.023, 7.712, 23.627], [7.175, 0.78, 19.905], [4.515, 5.328, 18.406], [4.026, 1.023, 22.1], [10.231, 0.695, 14.621], [8.388, 9.123, 19.318], [7.527, -0.347, 23.572], [8.623, 7.397, 17.171], [11.024, 6.271, 22.103], [7.354, 1.926, 14.544], [5.537, 1.857, 17.214], [1.408, 4.487, 17.193], [5.774, 7.386, 21.813], [4.023, 6.358, 19.998], [2.3, 0.044, 19.397], [4.747, 8.395, 15.011], [5.775, 8.859, 23.202], [9.286, 4.858, 21.618], [4.025, -0.346, 23.573], [9.272, 7.384, 21.816], [0.852, 0.541, 16.278], [5.944, 9.605, 17.294], [0.997, 8.884, 19.042], [7.521, 7.712, 23.63], [5.775, 2.137, 21.81], [7.526, 4.902, 23.572], [5.775, 3.609, 23.2], [9.371, 7.466, 19.07], [3.578, 8.885, 18.927], [11.028, 4.903, 23.577], [4.025, 4.904, 23.575], [4.026, 7.714, 23.628], [9.286, -0.394, 21.618], [2.277, 4.856, 21.618], [11.027, -0.348, 23.575], [9.315, 5.856, 15.928], [7.395, 9.487, 14.974], [9.276, 2.135, 21.815], [0.664, 5.286, 15.6], [10.98, 6.5, 19.996], [1.58, 6.352, 13.39], [2.274, 7.384, 21.816], [11.076, 0.975, 19.947], [6.35, 0.588, 15.822], [4.024, 6.274, 22.102], [7.523, 6.273, 22.103], [2.276, 8.859, 23.202], [9.717, 0.214, 17.429], [3.375, 3.714, 17.83], [7.019, 6.359, 14.748], [5.78, -0.39, 21.617], [11.027, 2.462, 23.624], [9.276, 8.858, 23.202], [7.524, 2.463, 23.626], [2.278, 2.134, 21.813], [2.278, 3.608, 23.202], [6.97, 4.37, 14.812], [4.028, 2.462, 23.627], [8.984, 4.304, 14.659], [3.603, 2.173, 16.322], [7.524, 1.025, 22.102], [8.67, 2.593, 18.88], [2.59, 0.88, 17.593], [9.279, 3.608, 23.202], [2.21, 7.321, 19.51], [6.06, 4.133, 18.977], [8.156, 4.433, 18.678], [11.027, 1.021, 22.1], [5.776, 4.859, 21.616], [4.085, 0.945, 19.962], [9.238, 9.513, 13.991], [2.696, 4.015, 15.394], [0.79, 2.668, 16.696], [3.766, 8.565, 16.814], [5.239, 6.878, 17.423], [5.03, 3.59, 14.976], [6.744, 7.869, 16.265], [7.604, 4.694, 16.795], [2.22, 1.453, 14.91], [9.913, 6.655, 12.063], [0.649, 8.89, 13.099], [5.7, 2.121, 19.301], [7.894, 6.287, 19.742], [6.93, 3.831, 12.887], [5.86, 7.867, 13.126], [6.058, 9.082, 19.573], [3.059, 9.939, 13.738], [4.081, 5.642, 13.518], [9.99, 5.218, 17.901], [0.575, 3.162, 14.249]]}, "notes_on_the_results": {"known_limit": "Where our DFT code holds a lanthanide's 4f shell in the core, it uses pslibrary's PAW files with an added f projector. That projector was set by agreement with VASP, so a repeat in VASP isn't wholly independent. "}, "run_times": ["melt and quench of 2 cells with the learned potential PET-MAD, 64 runs (164 atoms): 2,757 to 4,960 s each on 4 vCPUs (AMD EPYC, Intel Xeon).", "r²SCAN relaxation in our DFT code, 127 runs (164 atoms): 118 to 1,465 s each on 16 vCPUs (AMD EPYC, Intel Xeon).", "HSE06 single point in our DFT code, 4 runs (164 atoms): 840 to 1,235 s each on 16 vCPUs (Intel Xeon)."]}